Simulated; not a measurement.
{"formula": "Hg3BeTe4", "space_group": "I-42m", "property": "Seebeck coefficient against doping and temperature", "of": {"carriers": "holes"}, "method": {"name": "Boltzmann equation at a constant relaxation time, on r²SCAN's bands with spin–orbit coupling and without rVV10", "program": "The DFT code and BoltzTraP2 26.3.1", "known_error": "In our tests on 18 doped crystals with gaps under 1 eV in r²SCAN, it missed 76 measured coefficients by 24 μV/K in the median, and nine in ten by under 100."}, "notes": ["BoltzTraP2 interpolated the bands from 111 k-points that symmetry leaves distinct, and misses further points near the edges by about 2 meV.", "The undoped values hang on the gap, and the coefficient above all on the assumption that electrons and holes have the same relaxation time. At 300 K they hold only for a perfect crystal, since a real one's defects can outnumber so few carriers.", "Each mass is that of one parabolic band with as many holes and the same conductivity or Seebeck coefficient. Those are of the holes alone, and count the undoped crystal's own among them.", "The values without an axis are for grains of all orientations side by side.", "While one sign of carrier conducts, the coefficient depends on how the relaxation time changes with energy, and not on its length. The second set of values has scattering in proportion to the density of states, which in doped crystals missed measurements by more, nearly always falling short, and sometimes had the wrong sign.", "The highest power factor is sought among the dopings of 10¹⁷ to 10²¹ per cm³ that give the coefficient the carriers' own sign, and leave the Fermi level within 0.5 eV of the gap.", "Doping only moves the Fermi level in the static crystal's bands, which is crude at 10²¹ per cm³. Phonon drag and polarons are left out, and whether the crystal can be so doped or so heated isn't calculated.", "The remaining notes are on the crystal's structure and ground state.", "The ground state's two gaps alone don't show whether spin–orbit coupling has inverted the bands.", "With spin–orbit coupling a gap in r²SCAN+rVV10 is usually too narrow, unless the bands are inverted, so it needn't be nearer the real one than the gap without."], "caution": "Some of these results are doubtful; see the notes after them.", "values": {"net_doping_per_cm3": [1e+18, 1e+19, 1e+20, 1e+21], "seebeck_coefficient_microvolt_per_K": {"300 K": [386, 223, 95, 27], "600 K": [43, 320, 163, 54], "900 K": [-89, 222, 212, 80]}, "seebeck_coefficient_with_scattering_by_density_of_states_microvolt_per_K": {"300 K": [196, 81, 53, 2], "600 K": [-235, -66, 88, 8], "900 K": [-133, -197, 42, 18]}, "seebeck_coefficient_by_axis_microvolt_per_K": {"a": {"300 K": [374, 217, 95, 26], "600 K": [20, 317, 163, 53], "900 K": [-102, 207, 211, 78]}, "c": {"300 K": [413, 233, 93, 27], "600 K": [94, 326, 162, 56], "900 K": [-58, 253, 213, 84]}}, "conductivity_over_relaxation_time_1e18_per_ohm_m_s": {"300 K": [0.07, 0.62, 5.3, 40], "600 K": [0.15, 0.56, 5.1, 39], "900 K": [0.67, 0.69, 4.8, 38]}, "conductivity_over_relaxation_time_by_axis_1e18_per_ohm_m_s": {"a": {"300 K": [0.072, 0.61, 5.2, 39], "600 K": [0.15, 0.55, 5.0, 38], "900 K": [0.72, 0.69, 4.7, 36]}, "c": {"300 K": [0.067, 0.64, 5.7, 42], "600 K": [0.14, 0.58, 5.4, 42], "900 K": [0.59, 0.69, 5.1, 40]}}, "undoped_seebeck_coefficient_microvolt_per_K": {"300 K": -319, "600 K": -167, "900 K": -120}, "undoped_seebeck_coefficient_with_scattering_by_density_of_states_microvolt_per_K": {"300 K": -365, "600 K": -174, "900 K": -119}, "undoped_seebeck_coefficient_by_axis_microvolt_per_K": {"a": {"300 K": -326, "600 K": -175, "900 K": -130}, "c": {"300 K": -301, "600 K": -146, "900 K": -96}}, "undoped_conductivity_over_relaxation_time_1e18_per_ohm_m_s": {"300 K": 0.0092, "600 K": 0.22, "900 K": 0.76}, "undoped_conductivity_over_relaxation_time_by_axis_1e18_per_ohm_m_s": {"a": {"300 K": 0.01, "600 K": 0.24, "900 K": 0.81}, "c": {"300 K": 0.0076, "600 K": 0.19, "900 K": 0.65}}, "undoped_carriers_of_each_sign_per_cm3": {"300 K": 1.3e+16, "600 K": 4.3e+17, "900 K": 2e+18}, "fermi_level_below_the_valence_band_top_eV": {"300 K": [-0.04, 0.03, 0.14, 0.45], "600 K": [-0.15, -0.04, 0.11, 0.44], "900 K": [-0.24, -0.13, 0.07, 0.42]}, "conductivity_mass_in_electron_masses": {"300 K": [0.4, 0.46, 0.53, 0.7], "600 K": [0.5, 0.51, 0.55, 0.72], "900 K": [0.56, 0.56, 0.58, 0.75]}, "seebeck_mass_in_electron_masses": {"300 K": [0.44, 0.54, 0.73, 0.88], "600 K": [0.65, 0.67, 0.74, 0.92], "900 K": [0.74, 0.74, 0.78, 0.93]}, "highest_power_factor_over_relaxation_time_1e10_W_per_m_K2_s": {"300 K": 4.8, "600 K": 14, "900 K": 26}, "doping_at_that_power_factor_per_cm3": {"300 K": 7e+19, "600 K": 2e+20, "900 K": 4e+20}, "seebeck_coefficient_at_that_power_factor_microvolt_per_K": {"300 K": 110, "600 K": 125, "900 K": 127}, "gap_of_these_bands_eV": 0.22}, "structure": {"cell": {"a": 6.3, "c": 12.514}, "sites": [["Hg", "2a", 0, 0, 0], ["Hg", "4d", 0, 0.5, 0.25], ["Be", "2b", 0, 0, 0.5], ["Te", "8i", 0.2239, 0.2239, 0.3861]], "relaxed_in": "r²SCAN+rVV10", "starting_structure": "a calculated one from the Alexandria database"}, "ground_state": {"method": "r²SCAN+rVV10", "program": "dft", "energy_above_hull_meV_per_atom": 14, "magnetic_order": "none"}, "notes_on_the_results": {"notes": ["The undoped crystal's own electrons and holes change the coefficient by 10 μV/K or more up to 10¹⁹ per cm³ at 600 K and up to 10¹⁹ at 900 K, and the second set's often at heavier doping and lower temperature too. Those values, of which some even have their sign reversed, hang on the gap, and on giving electrons and holes the same relaxation time. r²SCAN usually makes a gap too narrow. HSE06 gives these bands a gap of 0.60 eV.", "The bands have a gap of 0.22 eV, against a gap of 0.47 eV without spin–orbit coupling.", "Within 0.3 eV of their top, the valence bands have maxima at Γ (one valley) and at Γ (one valley, 0.07 eV lower).", "The remaining notes are on the crystal's structure and ground state.", "In r²SCAN+rVV10, a gap as narrow as this crystal's is often half the real one, or less."]}, "run_times": {"this_property": ["r²SCAN single point, 2 runs (8 atoms): 12 s (147 k-points) and 16 s (36 k-points) on 4 vCPUs.", "r²SCAN single point with band energies, 2 runs (8 atoms, 5×5×5 k-mesh): 13 s (bands at 3 k-points) and 28 s (bands at 61 k-points) on 4 vCPUs (AMD EPYC).", "r²SCAN+SOC single point with band energies, 4 runs (8 atoms, 75 k-points): from 20 s (bands at 20 k-points) to 31 s (bands at 60 k-points) on 16 vCPUs (AMD EPYC), summing to 98 s.", "BoltzTraP2, band interpolation and Boltzmann transport (8 atoms, 10 bands, 111 irreducible k-points): 7 s on 4 vCPUs (AMD EPYC).", "BoltzTraP2, band interpolation and search for valleys (8 atoms, 10 bands, 111 irreducible k-points): 7 s on 4 vCPUs (AMD EPYC).", "Together these used 32 vCPU-minutes."]}}